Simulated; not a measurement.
{"material": "amorphous Sn₄₅In₄₂Zn₁₃ oxide", "nominal_atomic_percent": {"In": 15.79, "O": 62.41, "Sn": 16.92, "Zn": 4.89}, "how_its_cells_were_made": "The learned potential PET-MAD-S 1.6 cooled 6 melts of about 101 atoms (starting temperature 3400 to 3900 K) at 76 to 86 K/ps, with its pressure corrected to DFT's, to 45% of their starting temperature, and then to 300 K in a few ps. VASP, in r²SCAN+rVV10 without spin, then relaxed each glass's atoms and volume at 0 K. Springs kept the hot anions from pairing. So fast a quench leaves more disorder than a real glass has, and the composition may really crystallise or unmix.", "remarks": ["Some of these results are doubtful; see the notes after them."], "cell": "Number 3 of 5. One cell's values scatter about the glass's.", "atoms_in_the_cell": {"In": 16, "O": 63, "Sn": 17, "Zn": 5}, "structure": {"method": "A learned potential's quench, last relaxed in r²SCAN+rVV10 by our DFT code.", "cubic_cell_side_angstrom": 10.857, "positions_angstrom": {"In": [[4.64, 4.24, 10.13], [8.16, 1.84, 5.32], [1.8, 4.84, 7.92], [2.65, 0.71, 7.54], [9.48, 4.6, 3.06], [9.59, 7.86, 0.24], [3.01, 0.98, 3.22], [7.15, 10.53, 0.23], [8.11, 8.25, 3.07], [4.08, 7.69, 2.94], [1.03, 8.23, 8.16], [2.06, 5.7, 4.77], [2.4, 9.52, 5.21], [0.66, 7.77, 2.93], [0.81, 2.72, 5.11], [6.58, 6.29, 5.28]], "O": [[0.99, 3.62, 9.37], [2.22, 10.7, 1.34], [5.02, 5.2, 6.1], [8.92, 1.74, 7.31], [10.22, 3.69, 1.31], [1.0, 6.36, 9.21], [8.4, 6.68, 1.7], [9.72, 2.93, 4.39], [5.07, 7.88, 5.88], [10.43, 0.86, 1.39], [10.4, 7.58, 6.79], [0.91, 1.85, 7.01], [3.79, 5.18, 8.55], [3.06, 0.64, 5.36], [3.35, 7.74, 9.56], [4.74, 2.11, 10.12], [9.18, 3.76, 9.56], [0.38, 9.35, 4.52], [2.4, 7.71, 4.27], [7.48, 1.68, 0.77], [2.89, 5.1, 0.45], [3.91, 2.46, 7.57], [4.93, 1.04, 2.01], [3.76, 5.65, 3.46], [1.45, 4.07, 3.33], [2.67, 2.39, 1.44], [2.37, 7.91, 1.69], [2.17, 0.53, 9.64], [5.67, 7.85, 8.32], [10.51, 10.04, 7.56], [2.42, 3.98, 5.94], [7.02, 9.78, 2.25], [7.08, 8.5, 10.44], [2.44, 9.44, 7.26], [8.98, 6.59, 9.54], [8.23, 5.12, 4.77], [0.22, 6.44, 0.98], [9.94, 8.92, 2.17], [7.78, 6.07, 7.25], [0.7, 8.78, 10.26], [4.97, 10.17, 10.81], [6.32, 3.68, 8.74], [2.31, 6.64, 6.77], [4.85, 10.83, 7.83], [8.43, 7.85, 5.07], [6.23, 7.01, 3.34], [10.61, 4.48, 6.89], [4.99, 7.16, 1.1], [6.53, 10.34, 5.29], [6.23, 2.34, 6.27], [6.89, 1.63, 3.66], [10.26, 1.26, 9.62], [6.39, 5.62, 10.41], [10.76, 6.11, 4.23], [7.49, 4.24, 2.29], [7.16, 0.62, 9.12], [1.0, 1.29, 3.61], [9.2, 9.92, 10.35], [4.11, 9.76, 3.54], [9.09, 10.85, 4.73], [7.91, 9.38, 7.42], [5.12, 4.11, 1.42], [4.17, 2.88, 3.84]], "Sn": [[5.11, 8.26, 10.3], [5.87, 10.74, 3.52], [6.54, 5.89, 1.56], [4.42, 3.26, 5.8], [7.75, 5.02, 9.03], [9.66, 9.3, 5.87], [3.6, 0.79, 0.22], [2.01, 6.91, 0.03], [5.76, 1.8, 8.26], [3.2, 4.17, 2.27], [10.45, 2.78, 8.21], [4.22, 6.7, 7.37], [0.59, 10.72, 10.82], [8.98, 0.04, 8.53], [9.55, 5.98, 6.0], [6.32, 2.62, 2.06], [5.89, 9.45, 6.89]], "Zn": [[10.79, 4.82, 10.6], [9.25, 2.26, 0.35], [10.38, 10.84, 3.22], [7.84, 7.85, 8.64], [0.71, 2.46, 2.0]]}}, "density": {"method": "The volume that VASP's r²SCAN+rVV10 gave after the learned potential's quench.", "known_error": "It was 4% from the measured density (root mean square) in 45 oxide glasses and dense films.", "g_per_cm3": 6.73}, "thermal_conductivity": {"method": "Calculated by the harmonic theory of Allen and Feldman, in r²SCAN+rVV10 without spin, by our plane-wave PAW DFT code. That relaxed the cell's atoms again at its volume, to 0.003 eV/Å, and found its force constants by perturbation theory, at 500 eV and Γ. They were interpolated to 4×4×4 wavevectors, with the long-ranged forces of the Born charges. A mode's diffusivity sums its couplings to the others by the heat flux, and we gave that sum's delta function a Gaussian's standard deviation of 1 meV, which is four spacings of the lower half of the modes. The modes have Bose–Einstein statistics, and the structure is frozen at every temperature. Anharmonicity, the long free paths of sound waves, any electrons' heat and a film's interfaces are left out.", "known_error": "It usually reads low, and it failed its check on films. For about 55 bulk oxide glasses at room temperature, it gave a median 0.8 of the measured value, and 0.65 to 1.1 for eight in ten. About a quarter of those were measured as diffusivities, which we multiplied by our own heat capacities. For 19 oxide and nitride films the median was 0.8 too, but that range was 0.5 to 1.6, and it predicted the changes between one laboratory's films no better than assuming none. In–Zn and In–Ga–Zn oxides read 0.45 to 0.75, and no oxide of Hf or Zr could be checked. Other temperatures are nearly unchecked, and the cold values can be much lower still, as Si₃N₄'s was at 100 K.", "at_300_k_w_per_m_k": 0.828, "along_x_y_and_z_at_300_k_w_per_m_k": [0.759, 0.855, 0.87], "by_temperature_w_per_m_k": {"100 K": 0.458, "150 K": 0.605, "200 K": 0.708, "250 K": 0.779, "300 K": 0.828, "400 K": 0.888, "500 K": 0.92, "600 K": 0.94}}, "dielectric_response": {"method": "Perturbation theory in r²SCAN+rVV10 by our DFT code, on a shifted 2×2×2 mesh, with the ions' part from the harmonic modes at Γ. One soft mode can dominate that part in a cell.", "known_error": "These weren't themselves checked against measurements. In 356 oxide cells both constants were a median 2% above those of a method in VASP, whose static constant erred by about 25% against measured oxides. That one was 1.6 to 1.8 times too high for five of nine films with much La or Zr, and only 0.4 to 0.6 of the four highest measured constants, those of Nb₂O₅, SrTa₂O₆, LaLuO₃ and a bismuth borate.", "electronic_dielectric_constant": 4.44, "static_dielectric_constant": 15.4, "mean_born_charges_e": {"In": 3.37, "O": -2.12, "Sn": 4.02, "Zn": 2.24}}, "notes_on_the_results": {"remarks": ["1 of the 6 melts ended with crystallites or stacked layers, and is left out."]}, "run_times": ["r²SCAN+rVV10 relaxation, perturbation theory with a field and Allen–Feldman sums in our DFT code (101 atoms): 752 s on 16 vCPUs (AMD EPYC)."]}